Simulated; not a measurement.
{"formula": "ZrCu2Ge2", "space_group": "I4/mmm", "property": "orbital make-up of the electronic states", "method": {"name": "r²SCAN, with Löwdin's projections of the states", "program": "our DFT code", "known_error": "In our tests on 61 crystals, our DFT code and VASP agreed within 0.05 eV on a centre and 1 point on a share nine times in ten, but another choice of orbitals often changes a share by 10 to 60% of itself, and typically moves a centre by 0.1 eV, or by 0.3 for an early metal's d and 0.7 for a metal's p."}, "notes": ["Our DFT code projects the states on free atoms' orbitals, made orthogonal by Löwdin's method, and our own script averages over energy, so counts and shares are approximate.", "A shell's centre is the mean energy of the middle 80% of its filled states, over all its element's atoms, and its marks are the means around their 10% and 90% points. Its count includes its share of the bonds, so a formally empty shell has one too.", "Energies are from the Fermi level, and states are counted down to −12 eV, or −17 for Zr 4d, Ge 4s and Ge 4p. A shell may have gaps between its marks, so its centre is a mean and needn't be a level. Weight in a distant band can pull a mark far out, and the centre too.", "Densities of states are of both spins, and are converged to about 5%, except beside narrow peaks and in dips. Those at the Fermi level are averaged over about 0.1 eV, so beside a steep edge they take in its tail.", "The rest of the states lies in shells that aren't named, such as most elements' outer s, or in no orbital, as between the atoms. Most metals' empty p shells aren't projected on, so their neighbours' counts and shares take in part of that weight."], "structure": {"cell": {"a": 3.812, "c": 10.6}, "sites": [["Zr", "2a", 0, 0, 0], ["Cu", "4d", 0, 0.5, 0.25], ["Ge", "4e", 0, 0, 0.3868]], "relaxed_in": "r²SCAN", "starting_structure": "a calculated one from the Alexandria database"}, "values": {"filled_shells": {"Zr 4d": {"electrons_per_atom": 3.2, "centre_eV": -2.68, "lower_mark_eV": -7.4, "upper_mark_eV": -0.5}, "Cu 3d": {"electrons_per_atom": 9.7, "centre_eV": -4.15, "lower_mark_eV": -5.3, "upper_mark_eV": -2.8}, "Ge 4s": {"electrons_per_atom": 1.4, "centre_eV": -10.19, "lower_mark_eV": -12.2, "upper_mark_eV": -4.3}, "Ge 4p": {"electrons_per_atom": 3.2, "centre_eV": -4.43, "lower_mark_eV": -7.8, "upper_mark_eV": -1.6}}, "states_at_the_fermi_level_per_eV_per_atom": 0.31, "mean_states_per_eV_per_atom_in_ranges_from_the_fermi_level": {"−1.5 to 0 eV": 0.26, "−0.3 to 0 eV": 0.25, "0 to 0.3 eV": 0.36, "0 to 1.5 eV": 0.43}, "shares_at_the_fermi_level_percent": {"Zr 4d": 47, "Ge 4p": 19, "Ge 4s": 12, "Cu 3d": 12, "the rest": 10}, "states_at_the_fermi_level_per_eV_per_atom_of_its_element": {"Zr 4d": 0.74, "Cu 3d": 0.092, "Ge 4s": 0.095, "Ge 4p": 0.15}}, "ground_state": {"method": "r²SCAN", "program": "our DFT code", "energy_above_hull_meV_per_atom": 86, "magnetic_order": "none"}, "notes_on_the_results": {"notes": ["Within 1.5 eV of the Fermi level the density of states, per eV and atom and averaged over about 0.1 eV, is highest (0.65) at +1.45 eV. Within 1.5 eV of the Fermi level it is lowest (0.22) at −0.90 eV."]}, "run_times": {"this_property": ["Our DFT code, r²SCAN single point with density of states (5 atoms, 10×10×10 k-mesh, 18×18×18 k-mesh for the density of states): 57 s on 4 vCPUs (Intel Xeon)."]}}